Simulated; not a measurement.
{"formula": "La2YInN", "space_group": "P4/mmm", "property": "electric field gradients and quadrupole couplings", "method": {"name": "r²SCAN+rVV10", "program": "dft", "known_error": "In our tests on 74 crystals, 83 quadrupole couplings of various elements lay typically 10% from the measured ones, and within 25% four times in five, though small ones can be far off."}, "notes": ["The gradients are for atoms at rest. Vzz is the tensor's principal value of largest size. A coupling is the size of eQVzz/h, for the isotope's tabulated quadrupole moment Q (Stone, IAEA, INDC(NDS)-0833, 2021).", "Spin–orbit coupling is left out, which can move the gradients at and beside In. In our tests it moved some heavy elements' by next to nothing, and Bi's in Bi₂Se₃ by over half."], "caution": "Some of these results are doubtful; see the notes after them.", "structure": {"cell": {"a": 5.111, "c": 4.848}, "sites": [["La", "2e", 0, 0.5, 0.5], ["Y", "1a", 0, 0, 0], ["In", "1c", 0.5, 0.5, 0], ["N", "1b", 0, 0, 0.5]], "relaxed_in": "r²SCAN+rVV10", "starting_structure": "a calculated one from the Alexandria database"}, "values": {"sites": {"La": {"Vzz_1e21_V_per_m2": -22.6, "asymmetry": 0.09, "isotope": "139La", "quadrupole_coupling_size_MHz": 113, "highest_NQR_line_MHz": 24.1}, "Y": {"Vzz_1e21_V_per_m2": -18.4, "asymmetry": 0.0}, "In": {"Vzz_1e21_V_per_m2": -4.14, "asymmetry": 0.0, "Vzz_axis": "along c", "isotope": "115In", "quadrupole_coupling_size_MHz": 77.3, "highest_NQR_line_MHz": 12.9}, "N": {"Vzz_1e21_V_per_m2": 1.09, "asymmetry": 0.0, "isotope": "14N", "quadrupole_coupling_size_MHz": 0.537, "highest_NQR_line_MHz": 0.403}}}, "ground_state": {"method": "r²SCAN+rVV10", "program": "dft", "energy_above_hull_meV_per_atom": 38, "magnetic_order": "none"}, "notes_on_the_results": {"notes": ["By Löwdin's projections, In's p orbital along the axis of Vzz holds 0.84 electrons, and the two across it 0.86 each on average. These counts move charge from anions to cations, so they compare only between sites with like neighbours, and to about 0.03 electron. In our tests an imbalance of under 0.2 electron followed the gradient poorly.", "At La, Y and N, a coarser mesh of k-points may change the gradient by up to a quarter, or by 0.04 × 10²¹ V/m² where it is small."]}, "run_times": {"this_property": ["r²SCAN+rVV10 single point with electric field gradients (5 atoms, 3,168 k-points): 10 s on 16 vCPUs (AMD EPYC).", "r²SCAN+rVV10 single point with electric field gradients (5 atoms, 1,458 k-points): 15 s on 4 vCPUs (AMD EPYC).", "r²SCAN+rVV10 single point (5 atoms, 686 k-points): 11 s on 4 vCPUs (AMD EPYC).", "Together these used 4.4 vCPU-minutes."]}}